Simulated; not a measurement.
{"property": "binding energies and charge levels of a defect pair", "host": "α-Al₂O₃", "formula": "Al2O3", "space_group": "R-3c", "defect": "Cl on a site of O next to a vacancy of Al", "symbol": "Cl_O–v_Al", "method": "The defects' values and the gaps are calculated by DFT, and not measured. The main ones are the hybrid HSE06's, with PBE0's and r²SCAN's beside them where those were obtained. The program is the DFT code (and for some runs version 0.2.0), a plane-wave PAW code, at 420 eV, with one mean-value k-point in each supercell. In every functional the cell is held at r²SCAN's lattice, and the host's sites and the distances between them are r²SCAN's. At each charge r²SCAN relaxed many starts in the small cell (sites, bonds made or broken, spins and random moves), and the best of those in the main cell. HSE06 then relaxed the best few at the charges that might be stable, with further starts where a carrier might settle on one atom. PBE0, whose gap is wider, relaxed HSE06's lowest states again. Charged cells have Kumagai and Oba's correction (Phys. Rev. B 89, 195205), by our own code, with the static permittivity. Band edges are the perfect crystal's in the same functional, a hybrid's from a coarse mesh plus r²SCAN's change to a fine one, and they aren't shifted to the measured gap. As a check of the size, r²SCAN's lowest structures were relaxed again in the large cell. There is no spin–orbit coupling, dispersion term or vibrational energy. Each run's spin is collinear and fixed. Open shells with no net spin were tried only on dangling bonds in a covalent crystal, or where some moments had turned over by themselves. Holes on separate anions were mostly tried only with parallel spins, so their net spin is undecided.", "known_error": "Against 60 measured levels of pairs, most of them in Si and none a deep one in an oxide, this method's HSE06 missed by 0.09 eV on average and by at most 0.42, so close levels or spins may be in the wrong order, and 14 of the 60 came out metastable or at or beyond a band's edge. Against 18 measured binding energies HSE06 missed by 0.21 eV on average and by at most 0.74, nearly always binding too strongly. Other functionals' values weren't checked against measurements. Levels in wide-gap oxides and nitrides are probably less sure, since they move with the share of exact exchange. The large cell moved about 95% of r²SCAN's levels and bindings by 0.09 eV or less, though it tends to move a layered host's further. Searching 61 defects again, with three times the random moves, found a lower state in HSE06 for 5 of them, by 0.2 to 0.5 eV, and at 7 of 183 stable charges.", "definitions": "The two parts are nearest neighbours of their kinds of site, and an interstitial lies beside its partner or on an atom beside it. A binding energy is the separate parts' energy less the pair's, so it's positive where they attract. At a fixed charge the parts share it in the cheapest way that their counted states allow, which may leave a hole (h⁺) or an electron (e⁻) to the crystal. At a given Fermi level each has its own stable charge, and electrons come and go at that level. A neutral defect is the lowest of its neutral state and its charged ones with their carriers given to the crystal, at the band's edge or self-trapped. Each charge has the lowest sites, shape and spin that were found for it, so a level may join states on unlike sites. Levels are thermodynamic. Stable charges, structures and unlabelled values are HSE06's. A level at or just beyond an edge is of a localised state, and may lie inside the real gap, above all where HSE06's is too narrow. Another functional's values are for the same charges, from its own valence band, and may lie outside its own gap. They're left out where no such state was obtained in it, or its lowest isn't counted. A state isn't counted if a carrier has over 30% of its weight spread on the far half of the atoms, so shallow, hydrogen-like levels are missing, and such a donor or acceptor shows as charged across the gap. Nor is one in which the host breaks down at an extreme charge, by joining its anions with more holes than the parts bring or by further atoms leaving their sites, though most that have a milder charge's shape do count, as do most pairs with v_O at +2. Such states weren't searched in full. A state's energy is its cell's less the perfect cell's, with its electrons exchanged at the valence band's top and no reservoir for its atoms. Its nearest atoms are in Å from its middle. An atom's moment is the spin in its share of the cell, which can be a neighbour's dangling bond's. A small v is a vacancy.", "notes_with_values_in_HSE06_unless_they_name_another_method": ["Some of these results are doubtful; see the notes after them."], "band_gap_eV": {"HSE06": 8.11, "PBE0": 8.86, "r2SCAN": 7.14}, "binding_energies": {"at_fixed_charge": [{"reaction": "Cl_O(+1) + v_Al(+2) → Cl_O–v_Al(+3)", "binding_eV": {"HSE06": 2.53, "PBE0": 2.53}}, {"reaction": "Cl_O(+1) + v_Al(+1) → Cl_O–v_Al(+2)", "binding_eV": {"HSE06": 2.81, "PBE0": 2.8}}, {"reaction": "Cl_O(+1) + v_Al(0) → Cl_O–v_Al(+1)", "binding_eV": {"HSE06": 2.95, "PBE0": 2.96, "r2SCAN": 2.97, "r2SCAN_in_the_large_cell": 2.96}}, {"reaction": "Cl_O(+1) + v_Al(-1) → Cl_O–v_Al(0)", "binding_eV": {"HSE06": 3.16, "PBE0": 3.16, "r2SCAN": 3.12, "r2SCAN_in_the_large_cell": 3.1}}, {"reaction": "Cl_O(+1) + v_Al(-2) → Cl_O–v_Al(-1)", "binding_eV": {"HSE06": 3.1, "PBE0": 3.11, "r2SCAN": 3.12, "r2SCAN_in_the_large_cell": 3.03}}, {"reaction": "Cl_O(+1) + v_Al(-3) → Cl_O–v_Al(-2)", "binding_eV": {"HSE06": 2.92, "PBE0": 2.93, "r2SCAN": 3.0, "r2SCAN_in_the_large_cell": 2.85}}], "by_fermi_level_in_HSE06": [{"fermi_level": "the valence band's top", "reaction": "Cl_O(+1) + v_Al(+3) + e⁻ → Cl_O–v_Al(+3)", "binding_eV": {"HSE06": 2.51}}, {"fermi_level": "mid-gap", "reaction": "Cl_O(+1) + v_Al(-3) → Cl_O–v_Al(-2)", "binding_eV": {"HSE06": 2.93}}, {"fermi_level": "the conduction band's bottom", "reaction": "Cl_O(-1) + v_Al(-3) → Cl_O–v_Al(-2) + 2 e⁻", "binding_eV": {"HSE06": 2.29}}], "between_neutral_defects_in_HSE06": {"binding_eV": {"HSE06": 9.74}, "with_their_carriers_in_the_crystal": ["Cl_O(+1)"]}}, "stable_charges_in_HSE06": [3, 2, 1, 0, -1, -2], "charge_transition_levels": [{"transition": "(+3/+2)", "above_valence_band_eV": {"HSE06": 0.44, "PBE0": 0.82}, "below_conduction_band_in_HSE06_eV": 7.66}, {"transition": "(+2/+1)", "above_valence_band_eV": {"HSE06": 0.95, "PBE0": 1.33}, "below_conduction_band_in_HSE06_eV": 7.16}, {"transition": "(+1/0)", "above_valence_band_eV": {"HSE06": 1.31, "PBE0": 1.69, "r2SCAN": 0.64, "r2SCAN_in_the_large_cell": 0.65}, "below_conduction_band_in_HSE06_eV": 6.79}, {"transition": "(0/-1)", "above_valence_band_eV": {"HSE06": 1.71, "PBE0": 2.09, "r2SCAN": 1.02, "r2SCAN_in_the_large_cell": 1.02}, "below_conduction_band_in_HSE06_eV": 6.4}, {"transition": "(-1/-2)", "above_valence_band_eV": {"HSE06": 2.06, "PBE0": 2.45, "r2SCAN": 1.43, "r2SCAN_in_the_large_cell": 1.44}, "below_conduction_band_in_HSE06_eV": 6.04}], "parts_alone": {"Cl_O": {"stable_charges_in_HSE06": [1, -1], "charge_transition_levels": [{"transition": "(+1/-1)", "above_valence_band_eV": {"HSE06": 7.79, "PBE0": 8.17, "r2SCAN": 7.09, "r2SCAN_in_the_large_cell": 7.08}, "below_conduction_band_in_HSE06_eV": 0.32}], "levels_of_metastable_charges_between": [{"transition": "(0/-1)", "above_valence_band_eV": {"HSE06": 7.27, "PBE0": 7.66, "r2SCAN": 6.64, "r2SCAN_in_the_large_cell": 6.63}, "below_conduction_band_in_HSE06_eV": 0.84}]}, "v_Al": {"stable_charges_in_HSE06": [3, 2, 1, 0, -1, -2, -3], "charge_transition_levels": [{"transition": "(+3/+2)", "above_valence_band_eV": {"HSE06": 0.02, "PBE0": 0.39}, "below_conduction_band_in_HSE06_eV": 8.09}, {"transition": "(+2/+1)", "above_valence_band_eV": {"HSE06": 0.72, "PBE0": 1.1}, "below_conduction_band_in_HSE06_eV": 7.39}, {"transition": "(+1/0)", "above_valence_band_eV": {"HSE06": 1.1, "PBE0": 1.48, "r2SCAN": 0.3, "r2SCAN_in_the_large_cell": 0.31}, "below_conduction_band_in_HSE06_eV": 7.01}, {"transition": "(0/-1)", "above_valence_band_eV": {"HSE06": 1.52, "PBE0": 1.9, "r2SCAN": 0.79, "r2SCAN_in_the_large_cell": 0.79}, "below_conduction_band_in_HSE06_eV": 6.59}, {"transition": "(-1/-2)", "above_valence_band_eV": {"HSE06": 1.65, "PBE0": 2.03, "r2SCAN": 1.02, "r2SCAN_in_the_large_cell": 0.95}, "below_conduction_band_in_HSE06_eV": 6.46}, {"transition": "(-2/-3)", "above_valence_band_eV": {"HSE06": 1.89, "PBE0": 2.27, "r2SCAN": 1.31, "r2SCAN_in_the_large_cell": 1.26}, "below_conduction_band_in_HSE06_eV": 6.21}]}}, "states": [{"method": "HSE06", "charge": 4, "stable_for_fermi_levels_eV": null, "net_spin_μB": 2, "structure": "One Cl lies 0.81 Å from a 6-fold site of Al, with 1 O at 1.65 Å and 1 Al at 2.56 Å. A 4-fold site of O is empty, 1.16 Å from the Cl. Its largest moments, in μB, are 0.75 on O, 0.72 on O, 0.69 on O, -0.64 on O, -0.25 on O and 0.25 on O. With opposed moments it may be a broken-symmetry stand-in, in which case the true spin state and the gaps to other spins may differ.", "energy_eV": {"HSE06": 33.929}, "of_which_Kumagai_Oba_correction_eV": 2.418}, {"method": "HSE06", "charge": 3, "stable_for_fermi_levels_eV": [0.0, 0.44], "net_spin_μB": 1, "structure": "One Cl lies 0.91 Å from a 6-fold site of Al, with 1 O at 1.65 Å and 2 Al at 2.54 to 2.63 Å. A 4-fold site of O is empty, 1.08 Å from the Cl. Its largest moments, in μB, are 0.75 on O, 0.73 on O, -0.67 on O and -0.23 on O. With opposed moments it may be a broken-symmetry stand-in, in which case the true spin state and the gaps to other spins may differ.", "energy_eV": {"HSE06": 33.667}, "of_which_Kumagai_Oba_correction_eV": 1.375, "nearest_atoms": ["Cl -0.40 -0.18 0.32", "O -0.42 -1.15 1.64", "Al 1.19 -1.53 -1.29", "Al 1.22 1.53 -1.75", "Al 1.24 1.58 1.12", "O -2.09 -1.68 -0.36", "O 2.50 1.39 -0.32", "O 0.39 2.61 -0.26", "O -0.35 1.51 2.15", "O 1.81 -0.07 -2.42", "O -0.50 1.46 -2.33", "O -2.29 1.64 -0.32", "O 0.23 2.80 3.98"], "next_state_found": {"method": "HSE06", "higher_by_eV": {"HSE06": 0.01}, "net_spin_μB": 3, "structure": "One Cl lies 0.95 Å from a 6-fold site of Al, with 1 O at 1.65 Å and 2 Al at 2.52 to 2.60 Å. A 4-fold site of O is empty, 1.05 Å from the Cl. Its largest moments, in μB, are 0.75 on O, 0.74 on O, 0.67 on O, 0.25 on O and 0.15 on Cl."}}, {"method": "HSE06", "charge": 2, "stable_for_fermi_levels_eV": [0.44, 0.95], "net_spin_μB": 2, "structure": "One Cl lies 0.96 Å from a 6-fold site of Al, with 1 O at 1.65 Å and 2 Al at 2.53 to 2.56 Å. A 4-fold site of O is empty, 1.05 Å from the Cl. Its largest moments, in μB, are 0.76 on O, 0.69 on O and 0.17 on Cl.", "energy_eV": {"HSE06": 34.11}, "of_which_Kumagai_Oba_correction_eV": 0.597, "nearest_atoms": ["Cl -0.40 -0.21 0.27", "O -0.42 -1.13 1.64", "Al 1.22 1.57 -1.67", "Al 1.18 -1.50 -1.23", "Al 1.11 1.61 1.24", "O -2.08 -1.65 -0.32", "O 2.48 1.43 -0.26", "O 0.39 2.66 -0.22", "O -0.43 1.48 2.11", "O 1.81 -0.04 -2.36", "O -0.50 1.49 -2.28", "O -2.30 1.67 -0.28"], "next_state_found": {"method": "HSE06", "higher_by_eV": {"HSE06": 0.0}, "net_spin_μB": 0, "structure": "One Cl lies 0.97 Å from a 6-fold site of Al, with 1 O at 1.65 Å and 2 Al at 2.52 to 2.56 Å. A 4-fold site of O is empty, 1.04 Å from the Cl. Its largest moments, in μB, are -0.76 on O, 0.69 on O and 0.12 on Cl. With opposed moments it may be a broken-symmetry stand-in, in which case the true spin state and the gaps to other spins may differ."}}, {"method": "HSE06", "charge": 1, "stable_for_fermi_levels_eV": [0.95, 1.31], "net_spin_μB": 1, "structure": "One Cl lies 0.93 Å from a 6-fold site of Al, with 1 O at 1.66 Å and 2 Al at 2.55 to 2.57 Å. A 4-fold site of O is empty, 1.09 Å from the Cl. Its largest moments, in μB, are 0.66 on O and 0.18 on Cl.", "energy_eV": {"HSE06": 35.06}, "of_which_Kumagai_Oba_correction_eV": 0.149, "nearest_atoms": ["Cl -0.41 -0.22 0.28", "O -0.38 -1.16 1.64", "Al 1.19 -1.48 -1.24", "Al 1.21 1.59 -1.69", "Al 1.12 1.61 1.22", "O -2.05 -1.64 -0.33", "O 2.50 1.44 -0.28", "O 0.41 2.65 -0.24", "O -0.41 1.49 2.12", "O 1.82 -0.03 -2.38"], "next_state_found": {"method": "HSE06", "higher_by_eV": {"HSE06": 0.03}, "net_spin_μB": 3, "structure": "One Cl lies 0.66 Å from a 4-fold site of O, with 3 Al at 2.29 to 2.63 Å and 9 O at 2.40 to 2.94 Å. A 6-fold site of Al is empty, 1.24 Å from the Cl. Its largest moments, in μB, are 0.77 on O, 0.74 on O, 0.68 on O and 0.34 on Cl."}}, {"method": "HSE06", "charge": 0, "stable_for_fermi_levels_eV": [1.31, 1.71], "net_spin_μB": 0, "structure": "One Cl lies 0.88 Å from a 4-fold site of O, with 1 O at 1.66 Å and 2 Al at 2.38 to 2.41 Å. A 6-fold site of Al is empty, 1.14 Å from the Cl.", "energy_eV": {"HSE06": 36.374}, "of_which_Kumagai_Oba_correction_eV": 0, "nearest_atoms": ["Cl 0.53 -0.14 -0.15", "O 0.38 -1.08 1.21", "O -1.55 1.62 -0.73", "O -2.00 0.13 1.61", "O -1.34 -1.61 -0.76", "O 0.28 1.53 1.72", "Al 1.82 1.62 0.81", "Al 1.89 -1.45 -1.64"], "next_state_found": {"method": "HSE06", "higher_by_eV": {"HSE06": 0.02}, "net_spin_μB": 2, "structure": "One Cl lies 0.50 Å from a 4-fold site of O, with 3 Al at 2.23 to 2.39 Å and 8 O at 2.61 to 2.82 Å. A 6-fold site of Al is empty, 1.40 Å from the Cl. Its largest moments, in μB, are 0.77 on O, 0.76 on O and 0.11 on Cl."}}, {"method": "HSE06", "charge": -1, "stable_for_fermi_levels_eV": [1.71, 2.06], "net_spin_μB": 1, "structure": "One Cl lies 0.44 Å from a 4-fold site of O, with 3 Al at 2.18 to 2.36 Å and 8 O at 2.63 to 2.79 Å. A 6-fold site of Al is empty, 1.46 Å from the Cl. Its largest moments, in μB, are 0.77 on O.", "energy_eV": {"HSE06": 38.082}, "of_which_Kumagai_Oba_correction_eV": 0.206, "nearest_atoms": ["Cl 0.62 -0.02 -0.38", "O -1.65 1.53 -0.51", "O -1.42 -1.68 -0.49", "O -2.14 0.00 1.82", "O 0.15 -1.37 1.87", "Al 1.82 -1.52 -1.40", "O 0.19 1.38 1.89", "Al 1.71 1.46 1.00", "Al 1.78 1.44 -1.83", "Al -0.61 0.02 2.85"], "next_state_found": {"method": "HSE06", "higher_by_eV": {"HSE06": 0.04}, "net_spin_μB": 1, "structure": "One Cl lies 0.42 Å from a 4-fold site of O, with 3 Al at 2.21 to 2.32 Å and 8 O at 2.66 to 2.85 Å. A 6-fold site of Al is empty, 1.46 Å from the Cl. Its largest moments, in μB, are 0.78 on O."}}, {"method": "HSE06", "charge": -2, "stable_for_fermi_levels_eV": [2.06, 8.11], "net_spin_μB": 0, "structure": "One Cl lies 0.38 Å from a 4-fold site of O, with 3 Al at 2.17 to 2.31 Å and 7 O at 2.69 to 2.78 Å. A 6-fold site of Al is empty, 1.51 Å from the Cl.", "energy_eV": {"HSE06": 40.144}, "of_which_Kumagai_Oba_correction_eV": 0.738, "nearest_atoms": ["Cl 0.65 0.00 -0.38", "O -1.68 1.52 -0.51", "O -1.44 -1.69 -0.51", "O -2.17 -0.01 1.84", "O 0.12 -1.37 1.87", "Al 1.78 -1.55 -1.40", "O 0.16 1.37 1.89", "Al 1.68 1.45 1.00", "Al 1.76 1.42 -1.82", "Al -0.64 0.00 2.85"]}], "search": {"charges_tried": [-4, -3, -2, -1, 0, 1, 2, 3, 4, 5, 6], "r2SCAN_relaxations_in_the_small_cell": 700, "r2SCAN_relaxations_in_the_main_cell": 87, "HSE06_relaxations": 45}, "host_crystal": {"lattice": "relaxed in r²SCAN", "primitive_cell_Å": ["-4.7587 0.0000 0.0000", "2.3794 -4.1212 0.0000", "-2.3794 1.3737 4.3315"], "atoms_Å": ["Al -4.7587 0.0000 1.9243", "Al 0.0000 -2.7474 2.4072", "Al -2.3794 -1.3737 0.2415", "Al -2.3794 -1.3737 4.0901", "O -3.3008 0.0000 3.2487", "O -1.4579 -2.7474 1.0829", "O -3.1083 -2.8586 3.2487", "O -1.6504 0.1112 1.0829", "O -0.7289 -1.2626 3.2487", "O -4.0298 -1.4849 1.0829"], "static_permittivity_in_r2SCAN_xx_yy_zz": [9.3, 9.3, 11.3], "supercells": {"small": {"atoms": 80, "nearest_image_Å": 9.5}, "main": {"atoms": 190, "nearest_image_Å": 12.7, "matrix": [[-2, -3, -1], [0, 2, -1], [3, 0, -1]], "k_point": [0.23, -0.23, -0.25]}, "large": {"atoms": 380, "nearest_image_Å": 16.1}}}, "notes_on_the_results": {"notes_with_values_in_HSE06_unless_they_name_another_method": ["Cl_O–v_Al(+3) is metastable: in r²SCAN the same atoms are 1.34 eV lower as another defect, which isn't counted and wasn't itself searched. There: One Cl lies on a 6-fold site of Al, with 4 O at 1.69 to 2.15 Å. A 4-fold site of O is empty, 1.82 Å from the Cl. Its largest moments, in μB, are 0.50 on O and 0.18 on Cl.", "Cl_O–v_Al(+3) has another spin within 0.1 eV, so its spin is undecided.", "Cl_O–v_Al(+2) is metastable: in r²SCAN the same atoms are 0.89 eV lower as another defect, which isn't counted and wasn't itself searched. There: One Cl lies 0.34 Å from a 6-fold site of Al, with 2 O at 1.67 to 1.70 Å. A 4-fold site of O is empty, 1.70 Å from the Cl.", "Cl_O–v_Al(+2) has another spin within 0.1 eV, so its spin is undecided.", "Cl_O–v_Al(+1) has another spin within 0.1 eV, so its spin is undecided.", "Cl_O–v_Al(0) has another spin within 0.1 eV, so its spin is undecided.", "In r²SCAN, at some Fermi levels, the atoms of Cl_O–v_Al are lower as another defect of charge +3, which isn't counted. There: One Cl lies on a 6-fold site of Al, with 4 O at 1.69 to 2.15 Å. A 4-fold site of O is empty, 1.82 Å from the Cl. Its largest moments, in μB, are 0.50 on O and 0.18 on Cl.", "Cl_O(-1) has more of the host's atoms off their sites than at +1, so its further carriers may be held by the rearranged host as much as by the defect.", "v_Al(+3) is metastable: in r²SCAN the same atoms are 0.75 eV lower as another defect, which isn't counted and wasn't itself searched. There: One O lies 0.86 Å from a 6-fold site of Al, with 2 O at 1.38 to 1.45 Å. A 4-fold site of O is empty, 1.73 Å from the O. Its largest moments, in μB, are 0.49 on O, 0.44 on O, 0.20 on O and 0.14 on O.", "v_Al(+3) has another spin within 0.1 eV, so its spin is undecided.", "v_Al(+3) has more bonds between the host's anions than at -3, so its further holes may be held by the rearranged host as much as by the defect.", "v_Al(+2) is metastable: in r²SCAN the same atoms are 0.35 eV lower as another defect, which isn't counted and wasn't itself searched. There: One O lies 0.87 Å from a 6-fold site of Al, with 2 O at 1.38 to 1.45 Å. A 4-fold site of O is empty, 1.74 Å from the O. Its largest moments, in μB, are 0.41 on O, 0.17 on O and 0.13 on O.", "v_Al(+2) has more bonds between the host's anions than at -3, so its further holes may be held by the rearranged host as much as by the defect.", "v_Al(+1) has more bonds between the host's anions than at -3, so its further holes may be held by the rearranged host as much as by the defect.", "v_Al(0) has another spin within 0.1 eV, so its spin is undecided.", "In r²SCAN, at some Fermi levels, the atoms of v_Al are lower as another defect of charge +2, which isn't counted. There: One O lies 0.87 Å from a 6-fold site of Al, with 2 O at 1.38 to 1.45 Å. A 4-fold site of O is empty, 1.74 Å from the O. Its largest moments, in μB, are 0.41 on O, 0.17 on O and 0.13 on O."]}, "run_times": ["search of many r²SCAN relaxations, four at a time, in the small cell, 16 runs (79 to 80 atoms): 438 to 1,564 s each on 16 vCPUs (AMD EPYC).", "r²SCAN relaxation, in the main cell, 94 runs: 32 to 353 s each on 8 vCPUs (AMD EPYC, Intel Xeon).", "HSE06 band edges, in the primitive cell (10 atoms): 9 s on 32 vCPUs (AMD EPYC).", "r²SCAN band edges, in the primitive cell, 2 runs (10 atoms): 8 to 29 s each on 32 vCPUs (AMD EPYC).", "HSE06 relaxation, in the main cell, 46 runs: 5 to 134 s each on one H100.", "r²SCAN relaxation, in the large cell: 32 s on 32 vCPUs (AMD EPYC).", "r²SCAN relaxation, in the large cell, 6 runs: 6 to 10 s each on one H100.", "PBE0 relaxation, in the main cell, 7 runs: 5 to 8 s each on one H100.", "PBE0 band edges, in the primitive cell (10 atoms): 10 s on 32 vCPUs (AMD EPYC)."]}